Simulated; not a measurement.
{"formula": "Mg3Ga9Al2", "space_group": "Immm", "property": "orbital make-up of the electronic states", "method": {"name": "r²SCAN, with Löwdin's projections of the states", "program": "our DFT code", "known_error": "In our tests on 61 crystals, our DFT code and VASP agreed within 0.05 eV on a centre and 1 point on a share nine times in ten, but another choice of orbitals often changes a share by 10 to 60% of itself, and typically moves a centre by 0.1 eV, or by 0.3 for an early metal's d and 0.7 for a metal's p."}, "notes": ["Our DFT code projects the states on free atoms' orbitals, made orthogonal by Löwdin's method, and our own script averages over energy, so counts and shares are approximate.", "A shell's centre is the mean energy of the middle 80% of its filled states, over all its element's atoms, and its marks are the means around their 10% and 90% points. Its count includes its share of the bonds, so a formally empty shell has one too.", "Energies are from the Fermi level, and states are counted down to −17 eV. A shell may have gaps between its marks, so its centre is a mean and needn't be a level. Weight in a distant band can pull a mark far out, and the centre too.", "Densities of states are of both spins, and are converged to about 5%, except beside narrow peaks and in dips. Those at the Fermi level are averaged over about 0.1 eV, so beside a steep edge they take in its tail.", "The rest of the states lies in shells that aren't named, such as most elements' outer s, or in no orbital, as between the atoms. Most metals' empty p shells aren't projected on, so their neighbours' counts and shares take in part of that weight."], "structure": {"cell": {"a": 4.002, "b": 10.645, "c": 11.953}, "sites": [["Mg", "2a", 0, 0, 0], ["Mg", "4i", 0, 0, 0.3019], ["Ga", "2d", 0.5, 0, 0.5], ["Ga", "8l", 0, 0.2903, 0.1502], ["Ga", "8l", 0, 0.3792, 0.3524], ["Al", "4h", 0, 0.1875, 0.5]], "relaxed_in": "r²SCAN", "starting_structure": "a calculated one from the Alexandria database"}, "values": {"filled_shells": {"Ga 4s": {"electrons_per_atom": 1.2, "centre_eV": -6.23, "lower_mark_eV": -10.2, "upper_mark_eV": -1.4}, "Ga 4p": {"electrons_per_atom": 2.3, "centre_eV": -3.9, "lower_mark_eV": -8.7, "upper_mark_eV": -0.8}, "Al 3p": {"electrons_per_atom": 2.1, "centre_eV": -4.63, "lower_mark_eV": -9.3, "upper_mark_eV": -1.0}}, "states_at_the_fermi_level_per_eV_per_atom": 0.3, "mean_states_per_eV_per_atom_in_ranges_from_the_fermi_level": {"−1.5 to 0 eV": 0.32, "−0.3 to 0 eV": 0.31, "0 to 0.3 eV": 0.32, "0 to 1.5 eV": 0.36}, "shares_at_the_fermi_level_percent": {"Ga 4p": 55, "Ga 4s": 19, "Al 3p": 8, "the rest": 18}, "states_at_the_fermi_level_per_eV_per_atom_of_its_element": {"Ga 4s": 0.092, "Ga 4p": 0.26, "Al 3p": 0.17}}, "ground_state": {"method": "r²SCAN", "program": "our DFT code", "energy_above_hull_meV_per_atom": 76, "magnetic_order": "none"}, "notes_on_the_results": {"notes": ["Within 1.5 eV of the Fermi level the density of states, per eV and atom and averaged over about 0.1 eV, is highest (0.41) at +1.00 eV. Within 1.5 eV of the Fermi level it is lowest (0.30) at −0.25 eV."]}, "run_times": {"this_property": ["Our DFT code, r²SCAN single point with density of states (14 atoms, 10×10×10 k-mesh, 18×18×18 k-mesh for the density of states): 1.8 min on 16 vCPUs (AMD EPYC)."]}}